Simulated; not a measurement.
{"property": "core-level binding energies and their shifts (XPS)", "surface": "hydroxylated α-Al₂O₃(0001), with 15.3 bridging OH per nm²", "species": "What this step leaves on the surface.", "step": "First ligand exchange, on hydroxylated α-Al₂O₃(0001), with 15.3 bridging OH per nm²: MoCl₅ binds at O–H and loses Cl as HCl", "equation": "O–H* + MoCl₅ → O–MoCl₄* + HCl", "notation": "A star marks what is bound to the surface.", "molecules": ["MoCl₅, molybdenum pentachloride", "HCl, hydrogen chloride"], "structure_from": "r²SCAN+rVV10 in our DFT code relaxed it, after a search with a learned potential. In that functional the step's energy is -1.25 eV, where a negative one is downhill. That doesn't show that the step occurs, and the product may have lower forms.", "series": ["Core levels after a step on several surfaces: MoCl₅ binds at X–H and loses Cl as HCl, changing the surface", "Core levels after a step on hydroxylated α-Al₂O₃(0001), with 15.3 bridging OH per nm²: MCl₅ binds at O–H and loses Cl as HCl, changing the central atom M", "Core levels after a step on hydroxylated α-Al₂O₃(0001), with 15.3 bridging OH per nm²: a precursor of Mo binds at O–H and loses Cl as HCl, changing the rest of the precursor", "Core levels after a step on hydroxylated α-Al₂O₃(0001), with 15.3 bridging OH per nm²: MoCl₅ loses one Cl after another, the first as it arrives from the gas, changing the number of ligands already lost"], "slab": "The slab was cut from the bulk crystal, with 4 Al–O₃–Al layers, of which the lowest is held. Each outer Al was replaced by three H. Its back is bare and relaxed. Here its cell has 49 Al, 84 O, 20 H, Mo and 4 Cl in all, on 1.37 nm², which makes 0.73 of the added species per nm².", "definition": "A binding energy is the energy that takes one electron out of that atom's core shell, with the other electrons relaxed and the nuclei held, as in the main line of an X-ray photoelectron spectrum (XPS). It counts from the clean face's vacuum level, with the substrate's own lines held where they are on the clean face, as spectra are aligned in practice. A measured spectrum counts from the sample's Fermi level, and so lies several eV lower, so it's the distances between the lines here, the substrate's included, that compare with one. A shift is this line less the other, so that a positive one is a higher binding energy. Its initial-state part is the change in the depth of the shell's Kohn–Sham level without a hole, and its final-state part is the rest, which is negative where the hole is better screened. Satellites, multiplets and vibrations are left out.", "method": "Plane-wave PAW DFT in VASP 6.6.1, in r²SCAN, HSE06 and PBEsol, all on that one structure, with a cutoff of 450 eV, real-space projectors, Gaussian smearing of 0.05 eV, the Γ point, and the Coulomb kernel cut off across the vacuum. The PAW files are Al_GW, O, H, Mo_sv and Cl_GW. Each energy is the difference of two self-consistent total energies, with and without the hole (ΔSCF). The hole is spherical and has no spin, and the rest of the core is frozen. The runs are spin-polarised, with the total moment held at 1 μB. The electron leaves the slab. Our own classical correction turns the thin slab, with a hole in every cell, into a thick solid with one hole. It treats the hole as a charge in a layered dielectric (after Komsa and Pasquarello, Phys. Rev. Lett. 110, 095505, 2013), whose permittivity is the slab's own answer to a field in r²SCAN. With a hole the bands' fillings are held, with few or no empty bands, so VASP's warnings of too few bands and of their order are expected. The energy is minimised until a step gains under 3 meV, or for at most 21 steps (twice, if those still gain over 30), in PBEsol from the ground state's orbitals, and then in each other functional from the last one's. That aims at the state which grows out of the ground state, though where the hole pulls an empty level down, electrons can drift into it. Charges are Bader's, from critic2, and count the hole's own. They're only a rough guide to a shift, since a hole makes its atom's basin swell, and the border between two atoms of one element moves easily. So a species' gain of Bader electrons overstates what the hole draws from the slab, most of all where its atom is bonded to the surface. A bond here is a distance within about 0.4 Å of the sum of two covalent radii.", "scale": "", "known_errors": "Our lab check was on OH, water and small molecules on oxides, half of them on TiO₂. r²SCAN missed 14 measured shifts between two lines of one element in one sample by 0.30 eV on average, or 11% of their mean size (HSE06 by 0.31 eV and PBEsol by 0.29 eV), and by 1.1 at most, and had the right sign in 14 of the 14 of 0.2 eV or more. It missed 4 distances between lines of unlike elements by 0.34 eV on average, or 0.16% (HSE06 by 0.26 eV and PBEsol by 0.53 eV), and by 0.5 at most. That met our own marks. It had no case like this one, with such a species on this sort of substrate, so these values' errors may be larger. A transition metal's own line in a compound is less sure: r²SCAN missed 6 measured shifts of Ti, Cr, Fe and Co between gases by 0.45 eV on average, or 18% (HSE06 by 0.30 eV). The scale of Mo and Al is set in a metallic crystal, and carries over to other materials less well. On such scales r²SCAN's binding energies of gases were off from measurements by -0.1 to +0.1 eV for Sn, -1.2 to -0.3 eV for Ti, -1.1 to -0.3 eV for Cr, +0.3 to +0.4 eV for Fe and +0.2 to +0.9 eV for Co (at most 0.3%), and no other element was tested. A distance between such a line and another element's has that error too, and shifts between like compounds should be surer. On the molecules by which we chose the PAW files, r²SCAN's shifts differed on average from those of all-electron PySCF, whose whole core relaxes, by 0.17 eV for Mo (3%; 4 molecules; 0.04 eV in the final-state part alone), 0.09 eV for Cl (3%; 7 molecules; 0.03 eV in the final-state part alone), 0.03 eV for O (2%; 8 molecules; 0.05 eV in the final-state part alone) and 0.15 eV for Al (6%; 6 molecules; 0.09 eV in the final-state part alone). In tests on a few insulators and semiconductors, a line moved by 0.03 eV on average and 0.16 at most with the holes twice as far apart, at the same coverage (21 holes, in PBEsol); by 0.03 eV on average and 0.10 at most with a thicker slab (9 holes, in PBEsol); by 0.01 eV on average and 0.08 at most with a finer k-mesh (15 holes, in PBEsol); by 0.03 eV on average and 0.13 at most with a cutoff of 600 eV and exact projectors (9 holes, in r²SCAN). Between our thin slabs of one compound, the distance of the substrate's own lines from each other varies by up to about 0.4 eV (0.7 in SrTiO₃). No shift of a surface species from a free molecule was checked against measurements, and such a one also has the error of the face's vacuum level. The lines are for this coverage, and include the field of the species in the other cells. In three PBEsol tests outside metals, a quarter of the coverage moved a line by 0.14 to 0.37 eV, or 14 to 27% of the species' change to the vacuum level. A line also depends on its structure: bonds 0.02 Å shorter moved one molecule's Hf 4f by 0.22 eV.", "substrate": {"about": "Its own lines are of a hole on one atom near the clean slab's middle, which is only 4 Å under its outermost atoms, moved by their initial-state shifts to the mean of that element's atoms there.", "binding_energy_eV": {"Al 2p3/2": {"r²SCAN": 77.52, "HSE06": 77.42, "PBEsol": 77.28}, "O 1s": {"r²SCAN": 534.24, "HSE06": 534.16, "PBEsol": 534.34}}, "standard_deviation_of_those_atoms'_levels_in_r²SCAN_eV": {"Al": 0.13, "O": 0.04}, "electronic_permittivity_in_the_slab's_middle_in_r²SCAN": 3.1, "change_of_the_vacuum_level_from_the_clean_face's_in_r²SCAN_eV": 1.57}, "lines": [{"line": "Mo 3d5/2", "atom": "Mo1", "which_is": "Mo in Cl4Mo, bonded to 4 Cl, and to O of the surface", "atoms_like_it_with_itself": 1, "bond_lengths_ang": {"Cl": [2.32, 2.33, 2.33, 2.35], "surface O": [1.71]}, "height_over_the_clean_face's_outermost_heavy_atom_ang": 2.3, "rerun": "So r²SCAN and HSE06 were run again from r²SCAN's own ground state, which stops sooner, with less of that transfer, and those are the values here. Where a transfer is real, the first value may be the better one. PBEsol's correction for the images takes the new dipole too. At first r²SCAN gave 235.83 eV.", "doubt": "Its energy was slow to settle, probably as electrons drifted into a level that the hole pulls down. So every functional's value may include some or all of that transfer, and a measured line may be split, or lie higher. The atom has a moment, so its measured line is split by the hole's spin, and this is only about the mean of those parts. The functionals differ by over 1 eV, which is far more than usual.", "binding_energy_eV": {"r²SCAN": 235.99, "HSE06": 236.68, "PBEsol": 235.47}, "shifts": [{"from": "free Mo(CO)6's Mo bonded to 6 C", "eV": {"r²SCAN": 1.15, "HSE06": 1.83, "PBEsol": 0.67}, "initial-state_part_in_r²SCAN_eV": 1.87, "final-state_part_in_r²SCAN_eV": -0.72}], "in_r²SCAN": {"bader_charge_without_and_with_the_hole_e": [2.18, 1.88], "species'_gain_of_bader_electrons_with_the_hole": 0.46, "moment_without_and_with_the_hole_muB": [0.85, 0.83], "correction_for_the_hole's_images_already_included_eV": 2.46}}, {"line": "Cl 2p3/2", "atom": "Cl2", "which_is": "Cl in Cl4Mo, bonded to Mo", "atoms_like_it_with_itself": 4, "bond_lengths_ang": {"Mo": [2.32]}, "height_over_the_clean_face's_outermost_heavy_atom_ang": 3.0, "binding_energy_eV": {"r²SCAN": 202.74, "HSE06": 202.77, "PBEsol": 202.77}, "shifts": [{"from": "free HCl's Cl bonded to H", "eV": {"r²SCAN": -4.65, "HSE06": -4.62, "PBEsol": -4.62}, "initial-state_part_in_r²SCAN_eV": -1.98, "final-state_part_in_r²SCAN_eV": -2.67}], "in_r²SCAN": {"bader_charge_without_and_with_the_hole_e": [-0.52, 0.09], "species'_gain_of_bader_electrons_with_the_hole": 0.18, "range_of_the_like_atoms'_initial-state_shifts_from_this_one_eV": [-0.01, 0.15], "correction_for_the_hole's_images_already_included_eV": 2.56}}, {"line": "O 1s", "atom": "O3", "which_is": "surface O bonded to Al, and to Mo of the species", "atoms_like_it_with_itself": 1, "bond_lengths_ang": {"Al": [2.1], "species Mo": [1.71]}, "height_over_the_clean_face's_outermost_heavy_atom_ang": 0.6, "binding_energy_eV": {"r²SCAN": 536.04, "HSE06": 536.02, "PBEsol": 536.08}, "shifts": [{"from": "the substrate's own line", "eV": {"r²SCAN": 1.8, "HSE06": 1.86, "PBEsol": 1.74}, "initial-state_part_in_r²SCAN_eV": 2.85, "final-state_part_in_r²SCAN_eV": -1.05}], "in_r²SCAN": {"bader_charge_without_and_with_the_hole_e": [-0.96, -0.64], "correction_for_the_hole's_images_already_included_eV": 2.46}}, {"line": "Al 2p3/2", "atom": "Al4", "which_is": "surface Al bonded to 5 O", "atoms_like_it_with_itself": 1, "bond_lengths_ang": {"O": [1.79, 1.85, 1.85, 1.85, 1.88]}, "height_over_the_clean_face's_outermost_heavy_atom_ang": -1.4, "binding_energy_eV": {"r²SCAN": 77.86, "HSE06": 77.78, "PBEsol": 77.63}, "shifts": [{"from": "the substrate's own line", "eV": {"r²SCAN": 0.34, "HSE06": 0.36, "PBEsol": 0.35}, "initial-state_part_in_r²SCAN_eV": 0.19, "final-state_part_in_r²SCAN_eV": 0.15}], "in_r²SCAN": {"bader_charge_without_and_with_the_hole_e": [2.5, 2.97], "correction_for_the_hole's_images_already_included_eV": 2.16}}], "agreement_of_the_functionals": {"shifts_whose_sign_they_agree_on": 4, "shifts_whose_sign_they_disagree_on": 0, "their_mean_span": "0.33 eV, or 17% of the shifts' mean size"}, "clean_face's_top_atoms'_binding_energies_in_r²SCAN_eV": ["O bonded to H and 2 Al, 0.0 Å deep: 535.89", "Al bonded to 6 O, 0.9 Å deep: 77.47", "Al bonded to 6 O, 1.2 Å deep: 77.80", "O bonded to 4 Al, 2.2 Å deep: 534.48"], "structure": {"about": "In Å, with z along the outward normal. The atoms with lines are numbered, and the rest of the species and the slab's nearest atoms follow.", "cell_ang": [[12.576, 0.0, 0.0], [-6.288, 10.891, 0.0], [0.0, 0.0, 20.0]], "atoms": ["Mo1 0.00 0.00 0.00", "Cl2 -2.21 -0.29 0.63", "O3 0.10 -0.07 -1.70", "Al4 0.27 -1.94 -3.71", "Cl -0.37 2.24 0.60", "Cl 0.29 -2.22 0.66", "Cl 2.18 0.35 0.76", "O 0.67 -3.48 -4.54", "O 1.38 -0.66 -4.45", "O -1.31 -1.37 -4.49", "O -0.87 -2.61 -2.42", "O 1.59 -2.31 -2.43", "Al 1.19 0.85 -3.25", "H 2.83 0.42 -1.48", "H -0.57 -2.63 -1.50", "H -2.23 -0.07 -2.29", "H -1.71 2.15 -1.45", "H 2.34 -1.69 -2.37", "O 0.76 2.35 -2.38", "Al 2.05 -3.88 -3.23", "O 2.68 0.31 -2.42", "H -0.58 4.06 -1.47", "Al -2.45 -2.29 -3.22", "O -1.83 1.87 -2.37", "O -0.25 1.22 -4.43", "O -2.15 -3.77 -4.49", "O -2.89 -0.77 -2.38", "Al -0.66 -4.45 -5.36", "H -4.17 0.97 -1.49", "O 3.16 -2.94 -4.50", "Al 2.95 -1.31 -5.34"]}, "run_times": ["the ground state of a slab in VASP, in PBEsol and then r²SCAN and then HSE06, with its answer to a field (158 atoms): 4,774 s on 16 vCPUs (AMD EPYC).", "a core hole of a slab in VASP, in PBEsol and then r²SCAN and then HSE06, 4 runs (158 atoms): 2,172 to 4,014 s each on 16 vCPUs (AMD EPYC, Intel Xeon).", "a core hole of a slab in VASP, in r²SCAN and then HSE06 (158 atoms): 4,322 s on 16 vCPUs (AMD EPYC)."]}